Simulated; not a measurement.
{"formula": "Ce3Si2S8Cl", "space_group": "C2/c", "property": "effective masses", "method": {"name": "r²SCAN without spin–orbit coupling or phonons, as the bare bands' conductivity masses, averaged over each edge's carriers at 300 K", "program": "The DFT code and BoltzTraP2 26.3.1"}, "notes": ["A carrier's mass is the harmonic mean over directions.", "The distance to the next band is the least at one k-point, among the states within 0.1 eV of the edge.", "The moments are held in their order, which a real crystal may have lost at 300 K. Another order, even of nearly the same energy, can halve or double a heavy mass.", "Values are capped at 50 mₑ. A heavier mass is only rough, and the interpolation's noise can make it far too light.", "Coordinates of k are in the reciprocal axes of the conventional cell.", "The remaining notes are on the crystal's structure and ground state.", "r²SCAN leaves the 4f electron of trivalent Ce at the Fermi level, which can make an insulator a metal. A partly filled 4f shell has several states in r²SCAN, and a calculation can end in one that is up to 0.1 eV per atom above the lowest.", "r²SCAN can choose the wrong magnetic order, or give one to a crystal that really has none."], "caution": "Some of these results are doubtful; see the notes after them.", "values": {"electron_mass_mₑ": "over 50", "electron_masses_by_direction_mₑ": {"along b": "over 50", "at 13° from the normal to the ab plane": "over 50", "at 13° from a": "over 50"}, "electron_density_of_states_mass_mₑ": 33, "effective_density_of_conduction_states_at_300_K_per_cm3": 4.8e+21, "conduction_bottom_at": "near k = (0.5, 0, −0.03)", "distance_to_the_next_conduction_band_of_its_spin_eV": 0.0, "hole_mass_mₑ": "over 50", "hole_masses_by_direction_mₑ": {"along b": "over 50", "at 8° from [101]": "over 50", "at 11° from [10−1]": "over 50"}, "hole_density_of_states_mass_mₑ": 31, "effective_density_of_valence_states_at_300_K_per_cm3": 4.3e+21, "valence_top_at": "zone-boundary point k = (1, 0, 0)", "distance_to_the_next_valence_band_of_its_spin_eV": 0.0}, "structure": {"cell": {"a": 15.672, "b": 7.73, "c": 11.06, "beta": 96.5}, "sites": [["Ce", "4e", 0, 0.1177, 0.25], ["Ce", "8f", 0.1931, 0.3786, 0.6869], ["Si", "8f", 0.1606, 0.0309, 0.0312], ["S", "8f", 0.0656, 0.1555, 0.5549], ["S", "8f", 0.1465, 0.2487, 0.1419], ["S", "8f", 0.1485, 0.0884, 0.8431], ["S", "8f", 0.2155, 0.4264, 0.4155], ["Cl", "4e", 0, 0.4955, 0.25]], "relaxed_in": "r²SCAN", "starting_structure": "a measured one from the Crystallography Open Database"}, "ground_state": {"method": "r²SCAN", "program": "dft", "energy_above_hull_meV_per_atom": 0, "magnetic_order": "antiferromagnetic", "kind_of_order_is_decided_in_this_method": false}, "notes_on_the_results": {"notes": ["The conduction band comes within 0.02 eV of its bottom at the zone-boundary point k = (1, 0, 0) too.", "Electrons, whose edge lies at a point near k = (0.5, 0, −0.03): 140 mₑ along b, 340 at 13° from the normal to the ab plane and 680 at 13° from a, with a harmonic mean of 260. Their band comes within 0.02 eV of that edge at the zone-boundary point k = (1, 0, 0), where the gap counts as direct. Their density-of-states mass, with all bands and valleys, is 33.3 mₑ. At the edge's own wavevector, the next band of its spin lies 0.01 eV higher. Among the states within 0.1 eV of the edge, that vertical distance falls to zero.", "Holes, whose edge lies at the zone-boundary point k = (1, 0, 0): 470 mₑ along b, 500 at 8° from [101] and 690 at 11° from [10−1], with a harmonic mean of 540. Their density-of-states mass, with all bands and valleys, is 30.6 mₑ. At the edge's own wavevector, the next band of its spin lies 0.02 eV lower. Among the states within 0.1 eV of the edge, that vertical distance falls to zero.", "HSE06 puts the conduction bottom at Γ, so the electrons' masses may differ from these.", "HSE06 puts the valence top at Γ, so the holes' masses may differ from these.", "The gap of these bands, 0.98 eV, is well under HSE06's, 3.76, so their edges may be other states than the real ones, or have other shapes.", "The conduction band may be cerium's 4f, which r²SCAN misplaces.", "A check of the slopes at some points suggests that the interpolation makes the holes about 11% too heavy.", "The remaining notes are on the crystal's structure and ground state.", "The magnetic order is undecided, since the lowest states are too close to rank with confidence.", "Beside the open 4f shell of trivalent Ce, the gap in r²SCAN usually opens at the 4f levels, and one of this size was typically a third of HSE06's in our tests."], "on_the_method": {"known_error": "We have no test on magnets or on bands as narrow as its electrons' and holes', whose masses depend strongly on the functional, and whose real carriers often hop as small polarons."}}, "run_times": {"this_property": ["r²SCAN single point with band energies, 5 runs (28 atoms, 60 k-points, spin-polarised): from 7.4 min (bands at 32 k-points) to 14 min (bands at 320 k-points) on 16 vCPUs (AMD EPYC), summing to 52 min.", "BoltzTraP2, band interpolation and Boltzmann transport (28 atoms, 24 bands, 31 irreducible k-points): 6 s on 4 vCPUs (Intel Xeon).", "Together these used 14 vCPU-hours."]}}